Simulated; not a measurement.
{"formula": "Y6SnAs2Te3", "space_group": "C2/m", "property": "plasma frequency and Fermi velocity", "method": {"name": "r²SCAN+rVV10", "program": "The DFT code and BoltzTraP2 26.3.1", "known_error": "In our tests on 28 metals, its plasma frequencies missed the measured ones by 13% in the median and were mostly too high, most of all in the magnets Fe and FeSn, at 1.7 and 2.6 times the measured."}, "notes": ["BoltzTraP2 interpolated the bands from 457 irreducible k-points. The sums over the Fermi surface are at 300 K, without spin–orbit coupling. The plasma frequency is Drude's, unscreened. All electrons are taken to have one mean free path λ, which isn't calculated. Correlations that make electrons heavier are left out."], "values": {"plasma_frequency_eV": 3.51, "rms_fermi_velocity_1e5_m_per_s": 6.23, "resistivity_times_mean_free_path_1e-16_ohm_m2": 26.3, "lowest_plasma_frequency_eV": 2.94, "highest_plasma_frequency_eV": 3.82, "resistivity_times_mean_free_path_along_best_axis_1e-16_ohm_m2": 21.6, "resistivity_times_mean_free_path_along_worst_axis_1e-16_ohm_m2": 34.6}, "structure": {"cell": {"a": 18.711, "b": 4.25, "c": 8.617, "beta": 104.13}, "sites": [["Y", "4i", 0.1649, 0, 0.1052], ["Y", "4i", 0.1741, 0, 0.5675], ["Y", "4i", 0.4919, 0, 0.7539], ["Sn", "2a", 0, 0, 0], ["As", "4i", 0.3319, 0, 0.6635], ["Te", "2c", 0, 0, 0.5], ["Te", "4i", 0.3343, 0, 0.1675]], "relaxed_in": "r²SCAN+rVV10", "starting_structure": "a calculated one from the Alexandria database"}, "ground_state": {"method": "r²SCAN+rVV10", "program": "dft", "energy_above_hull_meV_per_atom": 16, "magnetic_order": "none"}, "notes_on_the_results": {"notes": ["The plasma frequency is 3.82 eV along b, 3.69 at 19° from the normal to the bc plane and 2.94 at 19° from c, with a root mean square of 3.51. On their own k-mesh, these sums have 0.34 states per eV and atom at the Fermi level.", "The resistivity times λ is 21.6 × 10⁻¹⁶ Ω m² along b, 25.5 at 11° from [101] and 34.6 at 24° from c, with a harmonic mean of 26.3."]}, "run_times": {"this_property": ["r²SCAN+rVV10 single point with band energies, 5 runs (12 atoms, 135 k-points): from 15 s (bands at 69 k-points) to 32 s (bands at 320 k-points) on 16 vCPUs (AMD EPYC), summing to 2.0 min.", "BoltzTraP2, band interpolation and Boltzmann transport, 3 runs (12 atoms, 3 bands): from 3 s (69 irreducible k-points) to 4 s (457 irreducible k-points) on 4 vCPUs (AMD EPYC), summing to 10 s.", "Together these used 33 vCPU-minutes."]}}